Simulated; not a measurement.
{"formula": "Ba6Pt3Sb", "space_group": "P2_1/m", "property": "relaxed structure and formation energy", "method": {"name": "r²SCAN", "program": "our DFT code", "known_error": "On alloys and other crystals with few anions or none in our tests, it missed measured formation enthalpies by 0.05 eV per atom and volumes by 1.5% on average. Its competing phases and elements may have used any of our builds. Put on one zero, their energies agreed within 0.13 meV per atom in nine of ten, but about one magnetic run in fifty ended in another state."}, "notes": ["A learned potential took the relaxation's first steps, and DFT finished it. No distortion of lower symmetry was looked for, except any that an order of spins or orbitals brings, so the crystal may be unstable against one.", "The values with spin–orbit coupling rest on a further run, with no atom moved. All the others leave it out. In our tests on six compounds, our DFT code and VASP differed by 0.01 eV per atom on average in the coupling's effect on the formation energy.", "The hull is built from a list of measured and predicted phases of these elements, in the same method. Most of those were relaxed by a learned potential and then loosely by DFT, which in a few left the potential's cell as it was.", "In our tests the cohesive energies of 22 transition metals missed by 0.4 eV per atom on average, and a compound carries its elements' errors in proportion.", "The states at the Fermi level are averaged over about 0.1 eV.", "A label such as Ba1 counts that element's sites, in the structure's order.", "The formation energy is relative to bcc Ba, fcc Pt and rhombohedral Sb.", "Our list of phases has no other structure of this formula, so none was compared."], "values": {"formation_energy_eV_per_atom": -0.886, "energy_above_hull_meV_per_atom": 36, "cohesive_energy_eV_per_atom": 4.07, "band_gap_eV": 0.0, "states_at_fermi_level_per_eV_per_atom": 0.5, "unenhanced_sommerfeld_coefficient_mJ_per_K2_per_mol_of_atoms": 1.18, "density_g_per_cm3": 6.59, "volume_Å3_per_atom": 38.56, "magnetic_order": "none", "formation_energy_with_spin_orbit_eV_per_atom": -0.84, "band_gap_with_spin_orbit_eV": 0.0, "states_at_fermi_level_with_spin_orbit_per_eV_per_atom": 0.51, "dimensions_of_bonding": 3, "is_polar": false, "nearest_neighbours_Å": {"Ba–Pt": 3.08, "Ba–Sb": 3.53}, "neighbours": {"Ba1": "4 Pt (2 at 3.11, 1 at 3.14 and 1 at 3.52 Å) and 6 Ba at 3.97 to 4.20 Å", "Ba2": "4 Pt (2 at 3.13, 1 at 3.19 and 1 at 3.25 Å)", "Ba3": "2 Pt at 3.31 Å, 3 Sb (2 at 3.53 and 1 at 3.59 Å) and 5 Ba (2 at 4.13, 1 at 4.20 and 2 at 4.28 Å)", "Ba4": "3 Pt (1 at 3.08 and 2 at 3.26 Å), 2 Sb at 3.60 Å and 1 Ba at 3.95 Å", "Ba5": "3 Pt (2 at 3.09 and 1 at 3.30 Å), 1 Sb at 3.66 Å and 6 Ba at 4.04 to 4.32 Å", "Ba6": "3 Pt (2 at 3.23 and 1 at 3.30 Å), 2 Sb at 3.67 Å and 6 Ba at 3.95 to 4.28 Å", "Pt1 and Pt2": "6 Ba at 3.08 to 3.26 Å [octahedron, angles 81 to 102°]", "Pt3": "7 Ba at 3.11 to 3.52 Å", "Sb": "8 Ba at 3.53 to 3.67 Å"}, "lowest_mixture_of_other_formulas": [{"formula": "Ba2Pt", "space_group": "R-3m", "share_of_atoms": 0.4, "formation_energy_eV_per_atom": -0.723, "structure_is_from": "Alexandria"}, {"formula": "BaPt", "space_group": "P6_3/mmc", "share_of_atoms": 0.333, "formation_energy_eV_per_atom": -0.893, "structure_is_from": "the Materials Project"}, {"formula": "Ba5Sb3", "space_group": "P6_3/mcm", "share_of_atoms": 0.267, "formation_energy_eV_per_atom": -1.255, "structure_is_from": "the Materials Project"}], "energy_above_that_mixture_meV_per_atom": 36}, "structure": {"cell": {"a": 12.887, "b": 4.735, "c": 13.299, "beta": 108.13}, "sites": [["Ba", "2e", 0.032, 0.25, 0.3935], ["Ba", "2e", 0.1034, 0.25, 0.9404], ["Ba", "2e", 0.3723, 0.25, 0.5382], ["Ba", "2e", 0.5785, 0.25, 0.9095], ["Ba", "2e", 0.7076, 0.25, 0.2421], ["Ba", "2e", 0.7777, 0.25, 0.7363], ["Pt", "2e", 0.0513, 0.25, 0.164], ["Pt", "2e", 0.3413, 0.25, 0.9153], ["Pt", "2e", 0.8157, 0.25, 0.5022], ["Sb", "2e", 0.4485, 0.25, 0.3008]], "relaxed_in": "r²SCAN", "before_relaxation": {"source": "a calculated one from the Alexandria database", "space_group": "P2_1/m", "cell": {"a": 13.05, "b": 4.771, "c": 13.444, "beta": 108.44}, "sites": [["Ba", "2e", 0.0306, 0.25, 0.3917], ["Ba", "2e", 0.1041, 0.25, 0.9409], ["Ba", "2e", 0.3733, 0.25, 0.5371], ["Ba", "2e", 0.5783, 0.25, 0.9089], ["Ba", "2e", 0.705, 0.25, 0.2426], ["Ba", "2e", 0.7763, 0.25, 0.7347], ["Pt", "2e", 0.0541, 0.25, 0.164], ["Pt", "2e", 0.3415, 0.25, 0.9165], ["Pt", "2e", 0.8148, 0.25, 0.5014], ["Sb", "2e", 0.4491, 0.25, 0.3013]]}}, "notes_on_the_results": {"notes": ["The relaxed crystal is itself among the listed phases, one from Alexandria.", "No lower state came from starting with parallel or opposed spins."]}, "run_times": {"relaxation_and_ground_state": ["The learned potential PET-MAD, first guess at the structure, which DFT may not use (20 atoms): 11 s on 4 vCPUs (AMD EPYC).", "Our DFT code, r²SCAN single point, 13 runs (20 atoms): from 19 s (48 k-points, light settings) to 3.6 min (48 k-points, spin-polarised, light settings) on 16 vCPUs (Intel Xeon), summing to 14 min.", "Our DFT code, r²SCAN relaxation, 2 runs (20 atoms): 45 s (120 k-points, 2 steps) and 55 s (56 k-points, 6 steps) on 16 vCPUs (Intel Xeon).", "Our DFT code, r²SCAN single point with band energies (20 atoms, 60 k-points, bands at 117 k-points): 67 s on 16 vCPUs (Intel Xeon).", "Our DFT code, r²SCAN single point with density of states (20 atoms, 30 k-points, 240-point k-mesh for the density of states): 17 s on 16 vCPUs (AMD EPYC).", "Our DFT code, r²SCAN+SOC single point with density of states (20 atoms, 30 k-points, 240-point k-mesh for the density of states): 2.7 min on 16 vCPUs (Intel Xeon).", "Together these used 5.4 vCPU-hours."]}}